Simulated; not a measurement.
{"material": "amorphous Si₂Ta₂O₉ on 4H-SiC", "family": "amorphous insulators on GaN and silicon carbide", "design": {"channel": "4H-SiC", "host": "Ta", "guest": "Si", "share": 0.5, "nitrogen": 0}, "what": "one periodic stack of amorphous Si₂Ta₂O₉ and 4H-SiC(0001), with two interfaces", "formula": "Ta16C120H24O84Si136", "method": "Quenched from the melt with the learned potential PET-MAD, and partly relaxed in r²SCAN with the channel's inner planes held. The barriers use this stack's line-up, HSE06 edges for the channel, and dielectric-dependent PBE0 edges for the vibrating glass. The channel is two mirrored halves, whose backs are capped with hydrogen and face each other across a gap.", "check_against_measurements": {"summary": "Barriers for holes were compared with 18 photoemission values from three groups, mostly of simple oxides on GaN. A change of insulator within one group's values was 0.63 eV off, against 1.03 eV for predicting no change, but among the metal oxides alone it was hardly better than predicting no change. Barriers for electrons failed the same check (1.6 eV off, no better than no change), and oxynitrides, the interface's own dipole and the other properties are unchecked.", "properties": {"barrier for holes": {"bar": "missed, with an error in a change of 0.63 eV, where 0.5 was allowed and predicting no change gives 1.03", "least_change_taken_as_resolved": "0.65 eV"}}, "failed": {"barrier for electrons": "an error in a change of 1.63 eV, against a bar of 0.50 and 1.60 for predicting no change"}}, "known_limit": "Against 12 measured cases on GaN and SiC, ten of this method's conduction edges were within about 0.8 eV, as often high as low. MgO's was about 3 eV too low, and that of an oxide of Al and Ti 1.5 eV too high. So a change in the barrier for electrons between insulators was no better than predicting none.", "caveats": ["By our own rule, a cell is partly crystallised if its cations' strongest Bragg peak is over half a perfect crystal's. Glassy ones have 0.15 to 0.4 of it, and some lie between.", "The hybrid's gaps of these glasses can miss those of real films by about 2 eV either way. Silica's is 9.9 eV against a measured 8.9 (Afanas'ev and Stesmans, 2000), and MgO's barriers on GaN are 2.3 eV for holes and 0.1 for electrons, against a measured 1.2 and 2.8 (Supardan and colleagues, 2019)."], "against_photoemission": "This very pair wasn't compared. In the check's SiO₂ on 4H-SiC, the insulator's conduction edge over the channel's valence edge is 0.13 eV above one group's measured value, and the barrier for holes is 0.88 eV above one group's measured value. This design may miss by another amount.", "quench_ps": 13.8, "partly_crystallised": false, "strongest_bragg_peak_of_the_cations": 0.23, "barriers_ev": {"electrons": 1.204, "holes": 2.416}, "r2scan_gap_at_one_k_point_ev": 1.294, "largest_force_left_ev_angstrom": 0.075, "structure_from_learned_potential": {"lattice_angstrom": [[9.228, 5.328, 0.0], [-9.228, 5.328, 0.0], [0.0, 0.0, 46.933]], "sites_fractional": [["Si", 0.9939, 0.5042, 0.5848], ["Si", 0.1698, 0.8391, 0.5856], ["Si", 0.999, 0.0001, 0.5763], ["Si", 0.1653, 0.3365, 0.5824], ["Si", 0.3313, 0.6649, 0.5826], ["Si", 0.3373, 0.1658, 0.5849], ["Si", 0.4951, 0.5014, 0.5853], ["Si", 0.6678, 0.8353, 0.584], ["Si", 0.4985, 0.9939, 0.5834], ["Si", 0.6691, 0.3386, 0.5849], ["Si", 0.8311, 0.6607, 0.5847], ["Si", 0.8345, 0.171, 0.5829], ["C", 0.1652, 0.6706, 0.5715], ["C", 0.3345, 0.0004, 0.5704], ["C", 0.1681, 0.1675, 0.5713], ["C", 0.3311, 0.4992, 0.569], ["C", 0.5007, 0.8307, 0.5698], ["C", 0.499, 0.3347, 0.5718], ["C", 0.6662, 0.6673, 0.5719], ["C", 0.8334, 0.0021, 0.5695], ["C", 0.6644, 0.1666, 0.5714], ["C", 0.8306, 0.4998, 0.5687], ["C", 0.9995, 0.8326, 0.5714], ["C", 0.9993, 0.3373, 0.5705], ["Si", 0.1662, 0.6676, 0.5308], ["Si", 0.334, 0.9999, 0.5303], ["Si", 0.1679, 0.1675, 0.5297], ["Si", 0.3332, 0.5002, 0.5298], ["Si", 0.4999, 0.8324, 0.53], ["Si", 0.5003, 0.3338, 0.531], ["Si", 0.6659, 0.6659, 0.531], ["Si", 0.8327, 0.0001, 0.5291], ["Si", 0.666, 0.1672, 0.5307], ["Si", 0.8324, 0.4996, 0.5299], ["Si", 0.9998, 0.832, 0.5299], ["Si", 0.9998, 0.335, 0.5303], ["C", 0.1667, 0.5, 0.517], ["C", 0.3333, 0.8333, 0.517], ["C", 0.1667, 1.0, 0.517], ["C", 0.3333, 0.3333, 0.517], ["C", 0.5, 0.6667, 0.517], ["C", 0.5, 0.1667, 0.517], ["C", 0.6667, 0.5, 0.517], ["C", 0.8333, 0.8333, 0.517], ["C", 0.6667, 1.0, 0.517], ["C", 0.8333, 0.3333, 0.517], ["C", 0.0, 0.6667, 0.517], ["C", 0.0, 0.1667, 0.517], ["Si", 0.1667, 0.5, 0.4766], ["Si", 0.3333, 0.8333, 0.4766], ["Si", 0.1667, 1.0, 0.4766], ["Si", 0.3333, 0.3333, 0.4766], ["Si", 0.5, 0.6667, 0.4766], ["Si", 0.5, 0.1667, 0.4766], ["Si", 0.6667, 0.5, 0.4766], ["Si", 0.8333, 0.8333, 0.4766], ["Si", 0.6667, 1.0, 0.4766], ["Si", 0.8333, 0.3333, 0.4766], ["Si", 0.0, 0.6667, 0.4766], ["Si", 0.0, 0.1667, 0.4766], ["C", 0.1667, 0.6667, 0.4632], ["C", 0.3333, 0.0, 0.4632], ["C", 0.1667, 0.1667, 0.4632], ["C", 0.3333, 0.5, 0.4632], ["C", 0.5, 0.8333, 0.4632], ["C", 0.5, 0.3333, 0.4632], ["C", 0.6667, 0.6667, 0.4632], ["C", 0.8333, 0.0, 0.4632], ["C", 0.6667, 0.1667, 0.4632], ["C", 0.8333, 0.5, 0.4632], ["C", 0.0, 0.8333, 0.4632], ["C", 0.0, 0.3333, 0.4632], ["Si", 0.1667, 0.6667, 0.4229], ["Si", 0.3333, 0.0, 0.4229], ["Si", 0.1667, 0.1667, 0.4229], ["Si", 0.3333, 0.5, 0.4229], ["Si", 0.5, 0.8333, 0.4229], ["Si", 0.5, 0.3333, 0.4229], ["Si", 0.6667, 0.6667, 0.4229], ["Si", 0.8333, 0.0, 0.4229], ["Si", 0.6667, 0.1667, 0.4229], ["Si", 0.8333, 0.5, 0.4229], ["Si", 0.0, 0.8333, 0.4229], ["Si", 0.0, 0.3333, 0.4229], ["C", 1.0, 0.5, 0.4097], ["C", 0.1667, 0.8333, 0.4097], ["C", 0.0, 0.0, 0.4097], ["C", 0.1667, 0.3333, 0.4097], ["C", 0.3333, 0.6667, 0.4097], ["C", 0.3333, 0.1667, 0.4097], ["C", 0.5, 0.5, 0.4097], ["C", 0.6667, 0.8333, 0.4097], ["C", 0.5, 1.0, 0.4097], ["C", 0.6667, 0.3333, 0.4097], ["C", 0.8333, 0.6667, 0.4097], ["C", 0.8333, 0.1667, 0.4097], ["Si", 1.0, 0.5, 0.3693], ["Si", 0.1667, 0.8333, 0.3693], ["Si", 0.0, 0.0, 0.3693], ["Si", 0.1667, 0.3333, 0.3693], ["Si", 0.3333, 0.6667, 0.3693], ["Si", 0.3333, 0.1667, 0.3693], ["Si", 0.5, 0.5, 0.3693], ["Si", 0.6667, 0.8333, 0.3693], ["Si", 0.5, 1.0, 0.3693], ["Si", 0.6667, 0.3333, 0.3693], ["Si", 0.8333, 0.6667, 0.3693], ["Si", 0.8333, 0.1667, 0.3693], ["C", 0.1667, 0.6667, 0.3559], ["C", 0.3333, 0.0, 0.3559], ["C", 0.1667, 0.1667, 0.3559], ["C", 0.3333, 0.5, 0.3559], ["C", 0.5, 0.8333, 0.3559], ["C", 0.5, 0.3333, 0.3559], ["C", 0.6667, 0.6667, 0.3559], ["C", 0.8333, 0.0, 0.3559], ["C", 0.6667, 0.1667, 0.3559], ["C", 0.8333, 0.5, 0.3559], ["C", 0.0, 0.8333, 0.3559], ["C", 0.0, 0.3333, 0.3559], ["H", 0.1667, 0.6667, 0.3331], ["H", 0.3333, 0.0, 0.3331], ["H", 0.1667, 0.1667, 0.3331], ["H", 0.3333, 0.5, 0.3331], ["H", 0.5, 0.8333, 0.3331], ["H", 0.5, 0.3333, 0.3331], ["H", 0.6667, 0.6667, 0.3331], ["H", 0.8333, 0.0, 0.3331], ["H", 0.6667, 0.1667, 0.3331], ["H", 0.8333, 0.5, 0.3331], ["H", 0.0, 0.8333, 0.3331], ["H", 0.0, 0.3333, 0.3331], ["Si", 0.9996, 0.5025, 0.9992], ["Si", 0.1651, 0.8379, 0.9989], ["Si", 0.0041, 0.0051, 0.9995], ["Si", 0.1731, 0.3402, 0.9999], ["Si", 0.3347, 0.6682, 0.9991], ["Si", 0.3352, 0.1727, 0.0013], ["Si", 0.5039, 0.5095, 0.9998], ["Si", 0.6669, 0.8375, 0.0009], ["Si", 0.4999, 0.0035, 0.0], ["Si", 0.6701, 0.339, 0.9996], ["Si", 0.8309, 0.6738, 0.9999], ["Si", 0.8354, 0.1722, 0.9998], ["C", 0.1669, 0.6704, 0.0116], ["C", 0.3331, 0.0031, 0.0133], ["C", 0.1683, 0.1714, 0.0138], ["C", 0.3366, 0.5048, 0.0141], ["C", 0.4992, 0.8369, 0.0132], ["C", 0.5035, 0.3396, 0.0124], ["C", 0.6668, 0.6716, 0.0147], ["C", 0.8364, 0.0056, 0.0125], ["C", 0.6677, 0.1706, 0.0131], ["C", 0.8348, 0.5057, 0.0128], ["C", 0.0005, 0.8373, 0.0133], ["C", 0.0028, 0.3376, 0.0129], ["Si", 0.1665, 0.6672, 0.0529], ["Si", 0.333, 0.0001, 0.0535], ["Si", 0.1667, 0.1674, 0.0537], ["Si", 0.3341, 0.501, 0.0537], ["Si", 0.4995, 0.8335, 0.0535], ["Si", 0.5009, 0.3348, 0.0533], ["Si", 0.6664, 0.6673, 0.054], ["Si", 0.8342, 0.0011, 0.0533], ["Si", 0.6668, 0.1673, 0.0535], ["Si", 0.8336, 0.5011, 0.0533], ["Si", 0.0001, 0.8339, 0.0534], ["Si", 0.0006, 0.3341, 0.0533], ["C", 0.1667, 0.5, 0.0669], ["C", 0.3333, 0.8333, 0.0669], ["C", 0.1667, 1.0, 0.0669], ["C", 0.3333, 0.3333, 0.0669], ["C", 0.5, 0.6667, 0.0669], ["C", 0.5, 0.1667, 0.0669], ["C", 0.6667, 0.5, 0.0669], ["C", 0.8333, 0.8333, 0.0669], ["C", 0.6667, 1.0, 0.0669], ["C", 0.8333, 0.3333, 0.0669], ["C", 0.0, 0.6667, 0.0669], ["C", 0.0, 0.1667, 0.0669], ["Si", 0.1667, 0.5, 0.1073], ["Si", 0.3333, 0.8333, 0.1073], ["Si", 0.1667, 1.0, 0.1073], ["Si", 0.3333, 0.3333, 0.1073], ["Si", 0.5, 0.6667, 0.1073], ["Si", 0.5, 0.1667, 0.1073], ["Si", 0.6667, 0.5, 0.1073], ["Si", 0.8333, 0.8333, 0.1073], ["Si", 0.6667, 1.0, 0.1073], ["Si", 0.8333, 0.3333, 0.1073], ["Si", 0.0, 0.6667, 0.1073], ["Si", 0.0, 0.1667, 0.1073], ["C", 0.1667, 0.6667, 0.1207], ["C", 0.3333, 0.0, 0.1207], ["C", 0.1667, 0.1667, 0.1207], ["C", 0.3333, 0.5, 0.1207], ["C", 0.5, 0.8333, 0.1207], ["C", 0.5, 0.3333, 0.1207], ["C", 0.6667, 0.6667, 0.1207], ["C", 0.8333, 0.0, 0.1207], ["C", 0.6667, 0.1667, 0.1207], ["C", 0.8333, 0.5, 0.1207], ["C", 0.0, 0.8333, 0.1207], ["C", 0.0, 0.3333, 0.1207], ["Si", 0.1667, 0.6667, 0.161], ["Si", 0.3333, 0.0, 0.161], ["Si", 0.1667, 0.1667, 0.161], ["Si", 0.3333, 0.5, 0.161], ["Si", 0.5, 0.8333, 0.161], ["Si", 0.5, 0.3333, 0.161], ["Si", 0.6667, 0.6667, 0.161], ["Si", 0.8333, 0.0, 0.161], ["Si", 0.6667, 0.1667, 0.161], ["Si", 0.8333, 0.5, 0.161], ["Si", 0.0, 0.8333, 0.161], ["Si", 0.0, 0.3333, 0.161], ["C", 1.0, 0.5, 0.1742], ["C", 0.1667, 0.8333, 0.1742], ["C", 0.0, 0.0, 0.1742], ["C", 0.1667, 0.3333, 0.1742], ["C", 0.3333, 0.6667, 0.1742], ["C", 0.3333, 0.1667, 0.1742], ["C", 0.5, 0.5, 0.1742], ["C", 0.6667, 0.8333, 0.1742], ["C", 0.5, 1.0, 0.1742], ["C", 0.6667, 0.3333, 0.1742], ["C", 0.8333, 0.6667, 0.1742], ["C", 0.8333, 0.1667, 0.1742], ["Si", 1.0, 0.5, 0.2146], ["Si", 0.1667, 0.8333, 0.2146], ["Si", 0.0, 0.0, 0.2146], ["Si", 0.1667, 0.3333, 0.2146], ["Si", 0.3333, 0.6667, 0.2146], ["Si", 0.3333, 0.1667, 0.2146], ["Si", 0.5, 0.5, 0.2146], ["Si", 0.6667, 0.8333, 0.2146], ["Si", 0.5, 1.0, 0.2146], ["Si", 0.6667, 0.3333, 0.2146], ["Si", 0.8333, 0.6667, 0.2146], ["Si", 0.8333, 0.1667, 0.2146], ["C", 0.1667, 0.6667, 0.228], ["C", 0.3333, 0.0, 0.228], ["C", 0.1667, 0.1667, 0.228], ["C", 0.3333, 0.5, 0.228], ["C", 0.5, 0.8333, 0.228], ["C", 0.5, 0.3333, 0.228], ["C", 0.6667, 0.6667, 0.228], ["C", 0.8333, 0.0, 0.228], ["C", 0.6667, 0.1667, 0.228], ["C", 0.8333, 0.5, 0.228], ["C", 0.0, 0.8333, 0.228], ["C", 0.0, 0.3333, 0.228], ["H", 0.1667, 0.6667, 0.2508], ["H", 0.3333, 0.0, 0.2508], ["H", 0.1667, 0.1667, 0.2508], ["H", 0.3333, 0.5, 0.2508], ["H", 0.5, 0.8333, 0.2508], ["H", 0.5, 0.3333, 0.2508], ["H", 0.6667, 0.6667, 0.2508], ["H", 0.8333, 0.0, 0.2508], ["H", 0.6667, 0.1667, 0.2508], ["H", 0.8333, 0.5, 0.2508], ["H", 0.0, 0.8333, 0.2508], ["H", 0.0, 0.3333, 0.2508], ["Ta", 0.7582, 0.1482, 0.8308], ["O", 0.9213, 0.6989, 0.8689], ["O", 0.3485, 0.2141, 0.8694], ["O", 0.3245, 0.6493, 0.617], ["Si", 0.2639, 0.1801, 0.7665], ["Ta", 0.9848, 0.1812, 0.7327], ["O", 0.8948, 0.4715, 0.9047], ["O", 0.4978, 0.0053, 0.9654], ["O", 0.7013, 0.3993, 0.752], ["O", 0.1701, 0.339, 0.6174], ["O", 0.5043, 0.6425, 0.9196], ["O", 0.9906, 0.0604, 0.7032], ["O", 0.7327, 0.5395, 0.6629], ["O", 0.1575, 0.0342, 0.6627], ["Si", 0.242, 0.2361, 0.8917], ["O", 0.1392, 0.3702, 0.7128], ["O", 0.8789, 0.2526, 0.7148], ["O", 0.4393, 0.7801, 0.6667], ["O", 0.1772, 0.8686, 0.6202], ["Ta", 0.191, 0.0249, 0.943], ["O", 0.1765, 0.4964, 0.9149], ["O", 0.7799, 0.893, 0.916], ["O", 0.3328, 0.3411, 0.7804], ["O", 0.8092, 0.0275, 0.7495], ["O", 0.6023, 0.1862, 0.8476], ["O", 0.8737, 0.0724, 0.8126], ["O", 0.1646, 0.4985, 0.6646], ["Si", 0.996, 0.9785, 0.6749], ["O", 0.5769, 0.9926, 0.8131], ["Si", 0.4929, 0.0236, 0.9315], ["Ta", 0.7312, 0.0298, 0.9045], ["O", 0.3081, 0.7603, 0.8233], ["O", 0.3458, 0.3864, 0.671], ["O", 0.5114, 0.5292, 0.9648], ["O", 0.9038, 0.3034, 0.853], ["O", 0.5244, 0.8306, 0.7651], ["Si", 0.6495, 0.5118, 0.7404], ["O", 0.1393, 0.0808, 0.9079], ["O", 0.3337, 0.3534, 0.9158], ["O", 0.4853, 0.9618, 0.6173], ["O", 0.8416, 0.6465, 0.6184], ["O", 0.7576, 0.6203, 0.914], ["O", 0.6237, 0.5846, 0.768], ["Si", 0.8197, 0.4946, 0.6379], ["Si", 0.0223, 0.0641, 0.8123], ["O", 0.2192, 0.2084, 0.7343], ["O", 0.9778, 0.4805, 0.9641], ["Si", 0.9321, 0.7476, 0.8356], ["O", 0.1955, 0.3548, 0.9656], ["O", 0.9134, 0.02, 0.6507], ["O", 0.7553, 0.6264, 0.7176], ["O", 0.7604, 0.257, 0.7979], ["O", 0.0296, 0.0127, 0.9648], ["O", 0.6886, 0.8687, 0.6181], ["Ta", 0.9995, 0.4343, 0.6915], ["O", 0.6852, 0.3586, 0.6191], ["Ta", 0.481, 0.7981, 0.8044], ["Ta", 0.1952, 0.3895, 0.7977], ["Ta", 0.331, 0.4017, 0.7096], ["O", 0.7769, 0.6459, 0.8204], ["O", 0.5296, 0.9136, 0.9139], ["O", 0.0307, 0.5845, 0.711], ["O", 0.5915, 0.8971, 0.7132], ["O", 0.6471, 0.7262, 0.6792], ["O", 0.6662, 0.8356, 0.9665], ["O", 0.4973, 0.4048, 0.7246], ["O", 0.3797, 0.996, 0.6615], ["O", 0.6197, 0.7601, 0.8198], ["O", 0.9936, 0.9215, 0.8305], ["Ta", 0.3258, 0.5048, 0.9381], ["Si", 0.1429, 0.6363, 0.8299], ["O", 0.8373, 0.1586, 0.6171], ["Ta", 0.6821, 0.7091, 0.9389], ["Si", 0.763, 0.6683, 0.684], ["Ta", 0.5298, 0.3129, 0.8497], ["O", 0.6052, 0.0967, 0.751], ["O", 0.333, 0.1492, 0.6195], ["Si", 0.526, 0.7552, 0.6934], ["O", 0.6837, 0.4437, 0.8719], ["O", 0.8337, 0.1878, 0.9647], ["Si", 0.6364, 0.9653, 0.7449], ["O", 0.1382, 0.2317, 0.8231], ["O", 0.3289, 0.1707, 0.966], ["O", 0.4141, 0.6067, 0.7104], ["O", 0.1406, 0.2944, 0.8767], ["O", 0.1617, 0.8549, 0.9638], ["O", 0.3839, 0.5759, 0.7984], ["O", 0.8664, 0.4137, 0.6633], ["Ta", 0.5805, 0.569, 0.8084], ["O", 0.4771, 0.4641, 0.8403], ["O", 0.6867, 0.3408, 0.9643], ["Ta", 0.299, 0.4907, 0.6409], ["Ta", 0.605, 0.2395, 0.7754], ["O", 0.332, 0.6519, 0.9647], ["Si", 0.4877, 0.9379, 0.6517], ["Ta", 0.042, 0.3976, 0.8839], ["O", 0.1246, 0.5735, 0.8621], ["Ta", 0.8301, 0.334, 0.9411], ["O", 0.045, 0.7062, 0.8215], ["O", 0.3923, 0.1414, 0.7688], ["O", 0.6476, 0.1688, 0.9212], ["O", 0.8994, 0.2333, 0.9107], ["O", 0.47, 0.5041, 0.6191], ["O", 0.8128, 0.6846, 0.9659], ["Si", 0.7744, 0.0174, 0.6376], ["O", 0.9705, 0.5081, 0.6182], ["O", 0.067, 0.3018, 0.7675], ["O", 0.7278, 0.0212, 0.8662], ["O", 0.6608, 0.0269, 0.659], ["Si", 0.2622, 0.0104, 0.6416], ["O", 0.3473, 0.0181, 0.9217], ["O", 0.9219, 0.8072, 0.6787], ["Si", 0.8213, 0.5639, 0.8899], ["O", 0.5695, 0.3477, 0.8078], ["O", 0.1057, 0.0642, 0.7819], ["O", 0.1083, 0.4999, 0.8094]]}, "structure_after_r2scan": {"lattice_angstrom": [[9.228, 5.328, 0.0], [-9.228, 5.328, 0.0], [0.0, 0.0, 46.933]], "sites_fractional": [["Si", 0.9942, 0.502, 0.5847], ["Si", 0.1692, 0.8365, 0.5855], ["Si", 0.9984, 0.9979, 0.5767], ["Si", 0.1642, 0.3331, 0.5825], ["Si", 0.3305, 0.6623, 0.5831], ["Si", 0.3369, 0.163, 0.585], ["Si", 0.4952, 0.4987, 0.5854], ["Si", 0.6669, 0.8327, 0.5839], ["Si", 0.498, 0.9916, 0.5837], ["Si", 0.6687, 0.3351, 0.5849], ["Si", 0.8301, 0.6577, 0.5851], ["Si", 0.8339, 0.1682, 0.5831], ["C", 0.1651, 0.6684, 0.5716], ["C", 0.3344, 0.9983, 0.5705], ["C", 0.168, 0.1652, 0.5712], ["C", 0.3307, 0.4969, 0.5693], ["C", 0.4996, 0.8284, 0.57], ["C", 0.4988, 0.3324, 0.572], ["C", 0.6658, 0.6651, 0.5721], ["C", 0.8329, 0.9999, 0.5694], ["C", 0.6641, 0.1639, 0.5715], ["C", 0.8305, 0.4975, 0.5689], ["C", 0.9984, 0.8302, 0.5717], ["C", 0.9989, 0.3349, 0.5707], ["Si", 0.1664, 0.6673, 0.5309], ["Si", 0.3341, 0.9996, 0.5305], ["Si", 0.1677, 0.1669, 0.5297], ["Si", 0.3331, 0.4998, 0.53], ["Si", 0.4996, 0.8317, 0.5302], ["Si", 0.5002, 0.3332, 0.5311], ["Si", 0.6657, 0.6654, 0.5311], ["Si", 0.8327, 0.9997, 0.5292], ["Si", 0.666, 0.1667, 0.5308], ["Si", 0.8322, 0.4991, 0.53], ["Si", 0.9994, 0.8317, 0.53], ["Si", 0.9996, 0.3346, 0.5304], ["C", 0.1667, 0.5, 0.517], ["C", 0.3333, 0.8333, 0.517], ["C", 0.1667, 1.0, 0.517], ["C", 0.3333, 0.3333, 0.517], ["C", 0.5, 0.6667, 0.517], ["C", 0.5, 0.1667, 0.517], ["C", 0.6667, 0.5, 0.517], ["C", 0.8333, 0.8333, 0.517], ["C", 0.6667, 1.0, 0.517], ["C", 0.8333, 0.3333, 0.517], ["C", 0.0, 0.6667, 0.517], ["C", 0.0, 0.1667, 0.517], ["Si", 0.1667, 0.5, 0.4766], ["Si", 0.3333, 0.8333, 0.4766], ["Si", 0.1667, 1.0, 0.4766], ["Si", 0.3333, 0.3333, 0.4766], ["Si", 0.5, 0.6667, 0.4766], ["Si", 0.5, 0.1667, 0.4766], ["Si", 0.6667, 0.5, 0.4766], ["Si", 0.8333, 0.8333, 0.4766], ["Si", 0.6667, 1.0, 0.4766], ["Si", 0.8333, 0.3333, 0.4766], ["Si", 0.0, 0.6667, 0.4766], ["Si", 0.0, 0.1667, 0.4766], ["C", 0.1667, 0.6667, 0.4632], ["C", 0.3333, 0.0, 0.4632], ["C", 0.1667, 0.1667, 0.4632], ["C", 0.3333, 0.5, 0.4632], ["C", 0.5, 0.8333, 0.4632], ["C", 0.5, 0.3333, 0.4632], ["C", 0.6667, 0.6667, 0.4632], ["C", 0.8333, 0.0, 0.4632], ["C", 0.6667, 0.1667, 0.4632], ["C", 0.8333, 0.5, 0.4632], ["C", 0.0, 0.8333, 0.4632], ["C", 0.0, 0.3333, 0.4632], ["Si", 0.1667, 0.6667, 0.4229], ["Si", 0.3333, 0.0, 0.4229], ["Si", 0.1667, 0.1667, 0.4229], ["Si", 0.3333, 0.5, 0.4229], ["Si", 0.5, 0.8333, 0.4229], ["Si", 0.5, 0.3333, 0.4229], ["Si", 0.6667, 0.6667, 0.4229], ["Si", 0.8333, 0.0, 0.4229], ["Si", 0.6667, 0.1667, 0.4229], ["Si", 0.8333, 0.5, 0.4229], ["Si", 0.0, 0.8333, 0.4229], ["Si", 0.0, 0.3333, 0.4229], ["C", 1.0, 0.5, 0.4097], ["C", 0.1667, 0.8333, 0.4097], ["C", 0.0, 0.0, 0.4097], ["C", 0.1667, 0.3333, 0.4097], ["C", 0.3333, 0.6667, 0.4097], ["C", 0.3333, 0.1667, 0.4097], ["C", 0.5, 0.5, 0.4097], ["C", 0.6667, 0.8333, 0.4097], ["C", 0.5, 1.0, 0.4097], ["C", 0.6667, 0.3333, 0.4097], ["C", 0.8333, 0.6667, 0.4097], ["C", 0.8333, 0.1667, 0.4097], ["Si", 1.0, 0.5, 0.3693], ["Si", 0.1667, 0.8333, 0.3693], ["Si", 0.0, 0.0, 0.3693], ["Si", 0.1667, 0.3333, 0.3693], ["Si", 0.3333, 0.6667, 0.3693], ["Si", 0.3333, 0.1667, 0.3693], ["Si", 0.5, 0.5, 0.3693], ["Si", 0.6667, 0.8333, 0.3693], ["Si", 0.5, 1.0, 0.3693], ["Si", 0.6667, 0.3333, 0.3693], ["Si", 0.8333, 0.6667, 0.3693], ["Si", 0.8333, 0.1667, 0.3693], ["C", 0.1667, 0.6667, 0.3559], ["C", 0.3333, 0.0, 0.3559], ["C", 0.1667, 0.1667, 0.3559], ["C", 0.3333, 0.5, 0.3559], ["C", 0.5, 0.8333, 0.3559], ["C", 0.5, 0.3333, 0.3559], ["C", 0.6667, 0.6667, 0.3559], ["C", 0.8333, 0.0, 0.3559], ["C", 0.6667, 0.1667, 0.3559], ["C", 0.8333, 0.5, 0.3559], ["C", 0.0, 0.8333, 0.3559], ["C", 0.0, 0.3333, 0.3559], ["H", 0.1667, 0.6667, 0.3331], ["H", 0.3333, 0.0, 0.3331], ["H", 0.1667, 0.1667, 0.3331], ["H", 0.3333, 0.5, 0.3331], ["H", 0.5, 0.8333, 0.3331], ["H", 0.5, 0.3333, 0.3331], ["H", 0.6667, 0.6667, 0.3331], ["H", 0.8333, 0.0, 0.3331], ["H", 0.6667, 0.1667, 0.3331], ["H", 0.8333, 0.5, 0.3331], ["H", 0.0, 0.8333, 0.3331], ["H", 0.0, 0.3333, 0.3331], ["Si", 0.9989, 0.4996, 0.9996], ["Si", 0.1648, 0.8348, 0.9995], ["Si", 0.0039, 0.0022, 0.9999], ["Si", 0.1726, 0.337, 0.0004], ["Si", 0.3341, 0.6652, 0.9992], ["Si", 0.3341, 0.1691, 0.0015], ["Si", 0.5032, 0.506, 0.0002], ["Si", 0.6664, 0.8343, 0.0009], ["Si", 0.4996, 0.0005, 0.0003], ["Si", 0.6695, 0.3357, 0.9999], ["Si", 0.8305, 0.6707, 0.0003], ["Si", 0.835, 0.169, 0.0003], ["C", 0.1666, 0.6677, 0.0117], ["C", 0.3332, 0.0007, 0.0134], ["C", 0.1679, 0.1689, 0.014], ["C", 0.3362, 0.5024, 0.0143], ["C", 0.4989, 0.8342, 0.0132], ["C", 0.5027, 0.3365, 0.0124], ["C", 0.6664, 0.669, 0.0148], ["C", 0.8358, 0.0026, 0.0126], ["C", 0.6672, 0.1678, 0.0133], ["C", 0.8342, 0.5031, 0.0129], ["C", 0.9999, 0.8343, 0.0135], ["C", 0.0026, 0.3351, 0.0131], ["Si", 0.1664, 0.6667, 0.0529], ["Si", 0.3329, 0.9996, 0.0536], ["Si", 0.1666, 0.1669, 0.0538], ["Si", 0.3341, 0.5006, 0.0538], ["Si", 0.4994, 0.8329, 0.0534], ["Si", 0.5007, 0.3341, 0.0534], ["Si", 0.6662, 0.6668, 0.054], ["Si", 0.8341, 0.0005, 0.0533], ["Si", 0.6667, 0.1668, 0.0535], ["Si", 0.8335, 0.5006, 0.0533], ["Si", 0.9998, 0.8333, 0.0535], ["Si", 0.0006, 0.3336, 0.0534], ["C", 0.1667, 0.5, 0.0669], ["C", 0.3333, 0.8333, 0.0669], ["C", 0.1667, 1.0, 0.0669], ["C", 0.3333, 0.3333, 0.0669], ["C", 0.5, 0.6667, 0.0669], ["C", 0.5, 0.1667, 0.0669], ["C", 0.6667, 0.5, 0.0669], ["C", 0.8333, 0.8333, 0.0669], ["C", 0.6667, 1.0, 0.0669], ["C", 0.8333, 0.3333, 0.0669], ["C", 0.0, 0.6667, 0.0669], ["C", 0.0, 0.1667, 0.0669], ["Si", 0.1667, 0.5, 0.1073], ["Si", 0.3333, 0.8333, 0.1073], ["Si", 0.1667, 1.0, 0.1073], ["Si", 0.3333, 0.3333, 0.1073], ["Si", 0.5, 0.6667, 0.1073], ["Si", 0.5, 0.1667, 0.1073], ["Si", 0.6667, 0.5, 0.1073], ["Si", 0.8333, 0.8333, 0.1073], ["Si", 0.6667, 1.0, 0.1073], ["Si", 0.8333, 0.3333, 0.1073], ["Si", 0.0, 0.6667, 0.1073], ["Si", 0.0, 0.1667, 0.1073], ["C", 0.1667, 0.6667, 0.1207], ["C", 0.3333, 0.0, 0.1207], ["C", 0.1667, 0.1667, 0.1207], ["C", 0.3333, 0.5, 0.1207], ["C", 0.5, 0.8333, 0.1207], ["C", 0.5, 0.3333, 0.1207], ["C", 0.6667, 0.6667, 0.1207], ["C", 0.8333, 0.0, 0.1207], ["C", 0.6667, 0.1667, 0.1207], ["C", 0.8333, 0.5, 0.1207], ["C", 0.0, 0.8333, 0.1207], ["C", 0.0, 0.3333, 0.1207], ["Si", 0.1667, 0.6667, 0.161], ["Si", 0.3333, 0.0, 0.161], ["Si", 0.1667, 0.1667, 0.161], ["Si", 0.3333, 0.5, 0.161], ["Si", 0.5, 0.8333, 0.161], ["Si", 0.5, 0.3333, 0.161], ["Si", 0.6667, 0.6667, 0.161], ["Si", 0.8333, 0.0, 0.161], ["Si", 0.6667, 0.1667, 0.161], ["Si", 0.8333, 0.5, 0.161], ["Si", 0.0, 0.8333, 0.161], ["Si", 0.0, 0.3333, 0.161], ["C", 1.0, 0.5, 0.1742], ["C", 0.1667, 0.8333, 0.1742], ["C", 0.0, 0.0, 0.1742], ["C", 0.1667, 0.3333, 0.1742], ["C", 0.3333, 0.6667, 0.1742], ["C", 0.3333, 0.1667, 0.1742], ["C", 0.5, 0.5, 0.1742], ["C", 0.6667, 0.8333, 0.1742], ["C", 0.5, 1.0, 0.1742], ["C", 0.6667, 0.3333, 0.1742], ["C", 0.8333, 0.6667, 0.1742], ["C", 0.8333, 0.1667, 0.1742], ["Si", 1.0, 0.5, 0.2146], ["Si", 0.1667, 0.8333, 0.2146], ["Si", 0.0, 0.0, 0.2146], ["Si", 0.1667, 0.3333, 0.2146], ["Si", 0.3333, 0.6667, 0.2146], ["Si", 0.3333, 0.1667, 0.2146], ["Si", 0.5, 0.5, 0.2146], ["Si", 0.6667, 0.8333, 0.2146], ["Si", 0.5, 1.0, 0.2146], ["Si", 0.6667, 0.3333, 0.2146], ["Si", 0.8333, 0.6667, 0.2146], ["Si", 0.8333, 0.1667, 0.2146], ["C", 0.1667, 0.6667, 0.228], ["C", 0.3333, 0.0, 0.228], ["C", 0.1667, 0.1667, 0.228], ["C", 0.3333, 0.5, 0.228], ["C", 0.5, 0.8333, 0.228], ["C", 0.5, 0.3333, 0.228], ["C", 0.6667, 0.6667, 0.228], ["C", 0.8333, 0.0, 0.228], ["C", 0.6667, 0.1667, 0.228], ["C", 0.8333, 0.5, 0.228], ["C", 0.0, 0.8333, 0.228], ["C", 0.0, 0.3333, 0.228], ["H", 0.1667, 0.6667, 0.2508], ["H", 0.3333, 0.0, 0.2508], ["H", 0.1667, 0.1667, 0.2508], ["H", 0.3333, 0.5, 0.2508], ["H", 0.5, 0.8333, 0.2508], ["H", 0.5, 0.3333, 0.2508], ["H", 0.6667, 0.6667, 0.2508], ["H", 0.8333, 0.0, 0.2508], ["H", 0.6667, 0.1667, 0.2508], ["H", 0.8333, 0.5, 0.2508], ["H", 0.0, 0.8333, 0.2508], ["H", 0.0, 0.3333, 0.2508], ["Ta", 0.7594, 0.1328, 0.8314], ["O", 0.9196, 0.6851, 0.8695], ["O", 0.3496, 0.2015, 0.8706], ["O", 0.3228, 0.644, 0.6176], ["Si", 0.2617, 0.1636, 0.7661], ["Ta", 0.985, 0.1705, 0.733], ["O", 0.894, 0.4614, 0.905], ["O", 0.4976, 0.0002, 0.9657], ["O", 0.6974, 0.3818, 0.7514], ["O", 0.1669, 0.3316, 0.6176], ["O", 0.5026, 0.6357, 0.9199], ["O", 0.9899, 0.0517, 0.703], ["O", 0.7385, 0.5293, 0.6638], ["O", 0.1549, 0.0258, 0.6625], ["Si", 0.2439, 0.2271, 0.8925], ["O", 0.1383, 0.3625, 0.7135], ["O", 0.879, 0.2431, 0.7153], ["O", 0.4412, 0.7765, 0.6674], ["O", 0.1763, 0.8636, 0.6202], ["Ta", 0.1899, 0.0173, 0.9434], ["O", 0.1733, 0.4847, 0.9156], ["O", 0.7817, 0.8843, 0.9166], ["O", 0.3314, 0.3231, 0.7808], ["O", 0.8124, 0.0156, 0.7502], ["O", 0.6035, 0.1697, 0.8483], ["O", 0.8737, 0.0555, 0.8131], ["O", 0.166, 0.49, 0.6652], ["Si", 0.9936, 0.9694, 0.6747], ["O", 0.5773, 0.9735, 0.8142], ["Si", 0.4931, 0.0167, 0.9318], ["Ta", 0.7316, 0.0206, 0.9052], ["O", 0.3075, 0.7444, 0.8234], ["O", 0.3433, 0.3774, 0.6709], ["O", 0.5106, 0.523, 0.9651], ["O", 0.9043, 0.288, 0.8531], ["O", 0.53, 0.8142, 0.7654], ["Si", 0.6471, 0.4961, 0.7404], ["O", 0.1374, 0.0723, 0.9082], ["O", 0.3347, 0.3451, 0.9165], ["O", 0.4848, 0.9582, 0.6177], ["O", 0.8379, 0.6394, 0.6188], ["O", 0.7519, 0.6053, 0.9143], ["O", 0.6237, 0.5672, 0.7686], ["Si", 0.821, 0.486, 0.6378], ["Si", 0.0213, 0.0457, 0.8122], ["O", 0.2157, 0.1966, 0.7343], ["O", 0.9771, 0.4758, 0.9645], ["Si", 0.931, 0.73, 0.8359], ["O", 0.1961, 0.3495, 0.9661], ["O", 0.91, 0.0103, 0.6507], ["O", 0.7534, 0.6148, 0.718], ["O", 0.7558, 0.2383, 0.7981], ["O", 0.0302, 0.0087, 0.9653], ["O", 0.6861, 0.864, 0.6182], ["Ta", 0.9976, 0.4228, 0.6915], ["O", 0.6858, 0.3515, 0.6191], ["Ta", 0.4805, 0.7816, 0.8044], ["Ta", 0.1947, 0.3706, 0.7985], ["Ta", 0.329, 0.3923, 0.7095], ["O", 0.7748, 0.6275, 0.8211], ["O", 0.5305, 0.9057, 0.9147], ["O", 0.0248, 0.5728, 0.7105], ["O", 0.599, 0.8854, 0.7134], ["O", 0.642, 0.7088, 0.679], ["O", 0.665, 0.8287, 0.9665], ["O", 0.4939, 0.3934, 0.7246], ["O", 0.378, 0.9897, 0.6618], ["O", 0.6172, 0.7427, 0.8206], ["O", 0.9931, 0.9033, 0.8304], ["Ta", 0.3254, 0.4977, 0.9388], ["Si", 0.1433, 0.6198, 0.8302], ["O", 0.8376, 0.154, 0.6173], ["Ta", 0.681, 0.7009, 0.9391], ["Si", 0.7625, 0.6573, 0.6844], ["Ta", 0.5287, 0.2939, 0.8503], ["O", 0.6036, 0.0787, 0.7514], ["O", 0.3329, 0.1449, 0.6198], ["Si", 0.5257, 0.7445, 0.6935], ["O", 0.6821, 0.4277, 0.8721], ["O", 0.8347, 0.1829, 0.9651], ["Si", 0.6389, 0.9506, 0.7454], ["O", 0.1384, 0.2116, 0.8236], ["O", 0.3271, 0.1638, 0.9662], ["O", 0.4116, 0.5976, 0.7107], ["O", 0.1443, 0.2864, 0.8769], ["O", 0.162, 0.8494, 0.9644], ["O", 0.3842, 0.5581, 0.7991], ["O", 0.8671, 0.3989, 0.6626], ["Ta", 0.579, 0.5527, 0.8089], ["O", 0.4768, 0.4461, 0.8405], ["O", 0.6866, 0.3356, 0.9645], ["Ta", 0.298, 0.483, 0.6406], ["Ta", 0.602, 0.2231, 0.7754], ["O", 0.3308, 0.6457, 0.9648], ["Si", 0.4879, 0.9337, 0.652], ["Ta", 0.0426, 0.3858, 0.8845], ["O", 0.1246, 0.5617, 0.8628], ["Ta", 0.8299, 0.328, 0.9417], ["O", 0.0424, 0.6865, 0.822], ["O", 0.3892, 0.1239, 0.7681], ["O", 0.6486, 0.1606, 0.9217], ["O", 0.8998, 0.2243, 0.911], ["O", 0.47, 0.4993, 0.6194], ["O", 0.8126, 0.6795, 0.9662], ["Si", 0.7732, 0.012, 0.6375], ["O", 0.9728, 0.5071, 0.6184], ["O", 0.0657, 0.2865, 0.7684], ["O", 0.7267, 0.0081, 0.8667], ["O", 0.6611, 0.0228, 0.6593], ["Si", 0.2617, 0.005, 0.6414], ["O", 0.348, 0.0129, 0.9221], ["O", 0.9197, 0.7989, 0.6795], ["Si", 0.8177, 0.5499, 0.8904], ["O", 0.5658, 0.3257, 0.808], ["O", 0.105, 0.0471, 0.7818], ["O", 0.1092, 0.481, 0.8107]]}, "definitions": "The barrier for holes is the channel's valence edge less the insulator's, and that for electrons is the insulator's conduction edge less the channel's. By our own rule, the glass's valence edge passes over one filled level for every 20 anions, which in oxides usually puts it 0.2 to 0.7 eV under the highest, and with nitrogen can put it further. Its conduction edge passes over up to as many empty levels that are spread over fewer than ten atoms.", "run_times": ["r²SCAN and HSE06 on the channel's crystal (8 atoms): 8 s on 16 vCPUs (Intel Xeon).", "melt, quench and vibrations of the glass with PET-MAD, 6 runs (104 atoms): 1,718 to 2,191 s each on 4 vCPUs (AMD EPYC).", "r²SCAN relaxation of the glass in the DFT code, 6 runs (104 atoms): 182 to 539 s each on 16 vCPUs (AMD EPYC, Intel Xeon).", "levels of the glass in the DFT code, once with HSE06 and twice with dielectric-dependent PBE0, 6 runs (104 atoms): 229 to 577 s each on 16 vCPUs (AMD EPYC, Intel Xeon).", "melt and quench of the insulator on the channel with PET-MAD, 10 runs (284 atoms): 776 to 1,643 s each on 16 vCPUs (AMD EPYC).", "r²SCAN relaxation of the stack in the DFT code, 10 runs (380 atoms): 164 to 353 s each on 16 vCPUs (AMD EPYC, Intel Xeon)."]}